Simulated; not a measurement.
{"formula": "Na2NiCoF6", "space_group": "P2_1/c", "property": "relaxed structure and formation energy", "method": {"name": "r²SCAN+U (U = 2.4 eV on Ni and 2.3 eV on Co)", "program": "dft", "known_error": "On oxides and halides with a U in our tests, it missed measured formation enthalpies by 0.03 eV per atom and volumes by 1% on average. Its competing phases and elements may have used any of our builds. Put on one zero, their energies agreed within 0.13 meV per atom in nine of ten, but about one magnetic run in fifty ended in another state."}, "notes": ["A learned potential took the relaxation's first steps, and DFT finished it. No distortion of lower symmetry was looked for, except any that an order of spins or orbitals brings, so the crystal may be unstable against one.", "The hull is built from a list of measured and predicted phases of these elements, in the same method. Most of those were relaxed by a learned potential and then loosely by DFT, which in a few left the potential's cell as it was.", "The energies of the metals with a U, and of O₂, F₂ and Cl₂, each have a shift that is fitted to measured formation enthalpies.", "In our tests on fluorides of Cr and Co, the method favoured the metal's higher valence by about 0.2 eV per metal atom, which bears on the energy above the hull.", "A label such as F1 counts that element's sites, in the structure's order.", "The formation energy is relative to bcc Na, Ni's fitted energy, Co's fitted energy and F₂'s fitted energy.", "Our list of phases has no other structure of this formula, so none was compared.", "In our tests on five chlorides and bromides, the gap in r²SCAN with a U was up to 1.5 eV too narrow. We have tested no fluoride, whose gap may be several eV too narrow.", "r²SCAN+U can choose the wrong magnetic order, or give one to a crystal that really has none."], "caution": "Some of these results are doubtful; see the notes after them.", "structure": {"cell": {"a": 5.364, "b": 5.567, "c": 9.412, "beta": 125.06}, "sites": [["Na", "4e", 0.2653, 0.0608, 0.7472], ["Ni", "2a", 0, 0, 0], ["Co", "2d", 0.5, 0, 0.5], ["F", "4e", 0.1381, 0.0378, 0.2477], ["F", "4e", 0.2478, 0.7002, 0.0559], ["F", "4e", 0.3606, 0.1977, 0.0584]], "relaxed_in": "r²SCAN+U (U = 2.4 eV on Ni and 2.3 eV on Co)", "before_relaxation": {"source": "a calculated one from the Alexandria database", "space_group": "P2_1/c", "cell": {"a": 5.449, "b": 5.631, "c": 9.513, "beta": 124.85}, "sites": [["Na", "4e", 0.2645, 0.0572, 0.7508], ["Ni", "2a", 0, 0, 0], ["Co", "2d", 0.5, 0, 0.5], ["F", "4e", 0.1421, 0.0389, 0.248], ["F", "4e", 0.2495, 0.7016, 0.0551], ["F", "4e", 0.3565, 0.1977, 0.0544]]}}, "values": {"formation_energy_eV_per_atom": -2.617, "energy_above_hull_meV_per_atom": 3, "band_gap_eV": 3.88, "gap_is_direct": false, "least_direct_gap_eV": 3.89, "density_g_per_cm3": 4.01, "volume_Å3_per_atom": 11.5, "magnetic_order": "ferrimagnetic", "kind_of_order_is_decided_in_this_method": true, "net_moment_μB_per_formula_unit": 1.0, "dimensions_of_bonding": 3, "is_polar": false, "nearest_neighbours_Å": {"Ni–F": 2.01, "Co–F": 2.04, "Na–F": 2.26}, "neighbours": {"Na": "8 F at 2.26 to 2.78 Å [1 more F at 3.22 Å]", "Ni": "6 F at 2.01 Å [NiF₆ octahedron]", "Co": "6 F at 2.04 Å [CoF₆ octahedron]", "F1": "1 Ni at 2.01 Å, 1 Co at 2.04 Å and 2 Na at 2.26 and 2.34 Å", "F2": "1 Ni at 2.01 Å, 1 Co at 2.04 Å and 3 Na (1 at 2.27, 1 at 2.54 and 1 at 2.70 Å)", "F3": "1 Ni at 2.01 Å, 1 Co at 2.04 Å and 3 Na (1 at 2.29, 1 at 2.50 and 1 at 2.78 Å)"}, "shortest_distances_of_other_pairs_Å": {"Na–Ni": 3.1, "Na–Co": 3.13, "Na–Na": 3.73, "Ni–Co": 3.85}, "lowest_mixture_of_other_formulas": [{"formula": "NaCoF3", "space_group": "Pnma", "share_of_atoms": 0.5, "formation_energy_eV_per_atom": -2.63, "structure_is_from": "the Materials Project"}, {"formula": "NaNiF3", "space_group": "Pnma", "share_of_atoms": 0.5, "formation_energy_eV_per_atom": -2.61, "structure_is_from": "the Materials Project"}], "energy_above_that_mixture_meV_per_atom": 3}, "notes_on_the_results": {"notes": ["Through its 8 F, Na shares faces with 1 Ni and 1 Co, edges with 4 Na, 2 Ni and 2 Co, and corners with 6 Na, 1 Ni and 1 Co. Through its 6 F, Ni shares faces with 2 Na, edges with 4 Na, and corners with 2 Na and 6 Co. Through its 6 F, Co shares faces with 2 Na, edges with 4 Na, and corners with 2 Na and 6 Ni.", "Occupations of the d shells' natural orbitals, out of 1 for each spin, with U = 2.3 eV on Co and 2.4 eV on Ni: Ni, majority 1.00 × 5 and minority 1.00 × 3, 0.11, 0.10; Co, majority 1.00 × 3, 0.99 × 2 and minority 1.00 × 2, 0.09 × 2, 0.03.", "The electrons with a U may settle in several states, and this is the lowest that a search found in this cell.", "The band gap is indirect, from Γ to the zone-boundary point k = (0.5, 0, −1). Both edges of the gap belong to the minority spin. The least direct gap within one spin lies at Γ. Here k is in the reciprocal axes of the conventional cell."]}, "run_times": {"relaxation_and_ground_state": ["The learned potential PET-OMat, first guess at the structure, which DFT may not use (20 atoms): 8 s on 4 vCPUs (AMD EPYC).", "r²SCAN+U single point, 12 runs (20 atoms): from 16 s (36 k-points, light settings) to 49 s (48 k-points, spin-polarised, light settings) on 4 vCPUs (Intel Xeon), summing to 6.7 min.", "r²SCAN+U single point, 20 runs (spin-polarised): from 9 s (20 atoms, 36 k-points, light settings) to 39 s (40 atoms, 24 k-points, light settings) on 16 vCPUs, summing to 8.6 min.", "r²SCAN+U search for the lowest filling of the orbitals, 2 runs (20 atoms, 12 k-points, spin-polarised, light settings): 20 s to 2.9 min each on 4 vCPUs (Intel Xeon).", "r²SCAN+U relaxation (20 atoms, 36 k-points, spin-polarised, 5 steps): 16 s on 16 vCPUs (Intel Xeon).", "r²SCAN+U single point with band energies, 2 runs (20 atoms, 180 k-points, spin-polarised): 17 s (bands at 41 k-points) and 38 s (bands at 97 k-points) on 16 vCPUs.", "Together these used 3.3 vCPU-hours."]}}